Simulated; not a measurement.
{"material": "amorphous Ga₁₇In₆Te₇₇", "family": "selector and phase-change alloys", "design": {"base": "Te", "second": "In", "second_percent": 6, "third": "Ga", "third_percent": 17, "fourth": null, "fourth_percent": 0}, "nominal_atomic_percent": {"Ga": 17.0, "In": 6.0, "Te": 77.0}, "method": "One cell of this glass. A learned potential (a NEP) made a melt of about 100 atoms at 1400 K. The DFT code then cooled it on r²SCAN+rVV10's own forces, from 1200 to 300 K at 14 K/ps under 0.3 GPa, at Γ, with large-core PAW datasets, a cutoff of 300 eV, a smearing of 0.15 eV, steps of 12 fs and a loose convergence of the electrons. It then relaxed the atoms and the volume at 0 K, with its usual datasets. One cell's values scatter about the glass's. The load was chosen to bring six trial glasses near their measured densities when a learned potential cooled them. So fast a quench leaves more disorder than a real glass has, and the composition may really crystallise or unmix. The DFT code calculated the cells in r²SCAN+rVV10 at Γ, without spin. A cell counts as relaxed if no force is over 0.15 eV/Å. A learned potential proposes how the ions follow a strain or a field, and directions in which it slides are pinned. That can leave one cell's modulus a fifth too high. The moduli are Voigt's averages, an upper bound. Neighbours are counted within 0.4 Å of the sum of their covalent radii but not across four-membered rings, and their means are over the atoms. The mean bond length averages each kind of bond's median. The formation energy is from the elements' crystals, in the same build and at the same cutoff but on their own k-meshes, with no correction. The electrons' responses are plain r²SCAN's. ε∞ and the Born charges are by perturbation theory, on a shifted 2×2×2 mesh. The spectrum is the DFT code's, of independent electrons on a 2×2×2 mesh, with the empty bands raised by HSE06's shift. Tauc's line is fitted where α is 100,000 to 400,000 per cm. The index is at 1550 nm, from that spectrum alone. The index leaves out the defects' absorption, below the Tauc gap or under 0.25 eV in r²SCAN. From that cut up to the foot of the range of Tauc's fit, or to 0.2 eV above the cut if that is higher, ε₂ is capped by a curve of Tauc's form, (1 − cut/E)², which is scaled to meet the spectrum there, so that ε₂ falls to zero with no step. That shape is a choice. The cut, and the share of ε₂ that the cap keeps, are the whole glass's. A nearly gapless cell's index can be a fifth from the others'. The gap between a cell's HSE06 levels is left out where its gap at Γ in r²SCAN+rVV10 is under 0.25 eV, as such a cell may have a lower state with spin.", "check_against_measurements": "None of these values has been checked against measurements.", "atoms_in_the_cell": {"Ga": 18, "In": 6, "Te": 79}, "density_g_per_cm3": 5.437, "youngs_modulus_gpa": null, "mean_coordination": 2.816, "mean_bond_length_angstrom": 2.74, "formation_energy_ev_per_atom": -0.124, "refractive_index": 3.63, "tauc_gap_ev": 0.963, "bulk_modulus_gpa": null, "shear_modulus_gpa": null, "hse06_gap_between_levels_at_gamma_ev": null, "failures": ["It gave no response to a field. Its gap in r²SCAN is under 0.25 eV, at Γ or on a 2×2×2 mesh, which is too narrow for a response to a field."], "structure_relaxed_by_dft": {"cubic_cell_side_angstrom": 15.429, "positions_angstrom": {"Ga": [[14.078, 9.344, 11.909], [10.767, 8.848, 12.821], [3.601, 8.282, 5.584], [9.667, 5.556, 10.322], [3.115, 5.412, 9.954], [4.858, 9.273, 1.61], [4.676, 0.155, 8.607], [8.249, 4.1, 2.931], [3.371, 7.845, 9.535], [1.056, 4.364, 1.805], [12.867, 12.286, 12.088], [15.223, 6.494, 14.555], [4.697, 12.151, 7.103], [1.439, 10.896, 7.619], [2.832, 12.941, 0.959], [7.893, 11.532, 0.572], [1.454, 2.818, 8.355], [1.205, 1.091, 2.678]], "In": [[12.474, 4.804, 12.839], [8.44, 3.611, 14.187], [13.325, 12.011, 5.755], [7.847, 0.283, 1.158], [14.693, 13.599, 1.159], [10.128, 12.985, 3.234]], "Te": [[10.868, 3.39, 0.29], [9.503, 9.531, 0.64], [14.004, 1.674, 3.075], [0.56, 7.708, 12.349], [6.651, 2.855, 4.646], [10.963, 6.683, 14.403], [3.783, 4.102, 7.643], [2.97, 10.856, 5.413], [4.951, 4.432, 11.691], [0.66, 4.531, 10.139], [9.868, 2.032, 2.446], [7.602, 1.003, 13.804], [13.866, 4.42, 2.19], [12.847, 2.568, 7.847], [3.379, 5.283, 13.971], [8.347, 9.617, 12.329], [6.366, 8.032, 15.263], [7.454, 14.159, 3.737], [12.36, 15.398, 8.646], [10.905, 4.173, 5.36], [2.073, 0.399, 9.372], [1.104, 10.768, 13.711], [15.024, 12.698, 7.83], [10.25, 10.068, 3.348], [15.276, 2.2, 6.379], [7.63, 8.76, 3.946], [11.264, 11.82, 10.045], [9.69, 13.502, 0.494], [11.336, 10.074, 6.44], [13.453, 11.177, 1.714], [8.393, 6.005, 12.629], [4.195, 14.548, 6.284], [8.425, 15.072, 9.576], [6.155, 11.979, 14.11], [6.011, 14.053, 10.263], [1.404, 13.926, 3.058], [8.992, 13.383, 7.288], [14.91, 4.0, 13.767], [1.114, 13.497, 14.382], [1.896, 1.24, 12.033], [1.78, 6.651, 0.829], [13.264, 7.311, 0.632], [4.138, 7.904, 13.609], [9.112, 12.2, 11.79], [5.223, 8.435, 7.662], [4.487, 1.784, 12.614], [12.609, 10.357, 13.897], [5.056, 14.082, 0.123], [13.129, 8.221, 5.308], [4.906, 7.393, 3.512], [5.847, 2.507, 8.684], [6.386, 11.056, 2.86], [9.7, 2.974, 9.934], [9.095, 7.294, 8.464], [2.627, 4.578, 3.924], [15.312, 11.605, 11.217], [4.139, 9.853, 11.043], [8.095, 0.404, 5.819], [6.895, 6.084, 7.341], [12.369, 5.862, 10.261], [2.515, 10.357, 1.227], [2.58, 1.951, 4.763], [12.746, 5.858, 6.653], [9.709, 6.121, 3.685], [13.308, 0.516, 0.591], [1.567, 6.681, 6.149], [7.162, 11.296, 7.447], [0.955, 8.412, 8.41], [14.947, 10.589, 3.929], [12.324, 14.626, 13.032], [13.875, 0.156, 10.968], [8.532, 3.529, 6.991], [10.851, 2.535, 12.457], [5.552, 2.035, 2.027], [12.025, 14.266, 4.78], [11.957, 8.689, 10.34], [1.911, 2.256, 0.498], [3.256, 11.911, 9.366], [6.463, 4.497, 1.006]]}}, "notes_on_the_results": {"why_null": "Values of hse06_gap_between_levels_at_gamma_ev that aren't known to be sound are left out. Values of youngs_modulus_gpa, bulk_modulus_gpa and shear_modulus_gpa that aren't known to be sound are left out."}, "run_times": ["melt and quench on a learned NEP in LAMMPS, and an anneal on PET-MAD-S 1.6, of which only 4 hot melts are used here, 6 runs (97 to 103 atoms): 944 to 1,308 s each on 4 vCPUs (AMD EPYC).", "r²SCAN+rVV10 dynamics in the DFT code, for one of a quench's four stages, 16 runs (97 to 103 atoms): 180 to 279 s each on one H100.", "r²SCAN+rVV10 relaxation, 4 runs (97 to 103 atoms): 121 to 249 s each on 8 vCPUs (Intel Xeon).", "r²SCAN optical spectrum and HSE06 levels in the DFT code, 4 runs (97 to 103 atoms): 135 to 244 s each on 16 vCPUs (AMD EPYC).", "r²SCAN+rVV10 elastic constants in the DFT code, with the ions' moves proposed by the learned potential PET-MAD-S 1.6, 4 runs (97 to 103 atoms): 200 to 262 s each on 16 vCPUs (AMD EPYC, Intel Xeon).", "r²SCAN response to a field in the DFT code, 2 runs (97 to 103 atoms): 24 to 29 s each on one H100.", "r²SCAN+rVV10 force constants in the DFT code, along moves proposed by the learned potential PET-MAD-S 1.6, 2 runs (97 to 103 atoms): 130 to 174 s each on 16 vCPUs (AMD EPYC, Intel Xeon)."]}